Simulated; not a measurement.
{"formula": "Nd2RuOsP2O2", "space_group": "P-4m2", "property": "relaxed structure and formation energy", "method": {"name": "r²SCAN", "program": "our DFT code", "known_error": "On compounds of trivalent lanthanides with 4f in the core in our tests, it missed measured volumes by 1.5% and five formation enthalpies by 0.1 eV per atom on average. Its competing phases and elements may have used any of our builds. Put on one zero, their energies agreed within 0.13 meV per atom in nine of ten, but about one magnetic run in fifty ended in another state."}, "notes": ["A learned potential took the relaxation's first steps, and DFT finished it. No distortion of lower symmetry was looked for, except any that an order of spins or orbitals brings, so the crystal may be unstable against one.", "The values with spin–orbit coupling rest on a further run, with no atom moved. All the others leave it out. The coupling's change in the states at the Fermi level is from a coarse mesh of k-points, which in our tests left it up to 0.06 per eV per atom off.", "The hull is built from a list of measured and predicted phases of these elements, in the same method. Most of those were relaxed by a learned potential and then loosely by DFT, which in a few left the potential's cell as it was.", "The states at the Fermi level are averaged over about 0.1 eV.", "A label such as O1 counts that element's sites, in the structure's order.", "Our list of phases has no other structure of this formula, so none was compared.", "Nd is calculated as trivalent, with its 4f electrons held in the core, so their moment and levels are left out. Its PAW file is pslibrary's, regenerated with an added f projector that was set by agreement with VASP.", "Holding 4f in the core leaves false steps in formation energy from one lanthanide to the next. In our tests against measurement, and relative to La₂O₃, the sesquioxides in plain r²SCAN are bound too weakly by 0.4 eV for each Pr, 0.25 for Nd and 0.1 for Sm, and too strongly by up to 0.1 for Tb to Er and 0.2 for Tm. Gd's and Lu's, with 4f in the valence, are 0.15 and 0.2 too weak on that scale. The steps are smaller in alloys. The energy above the hull mostly cancels these steps. A frozen 4f shell overstates the lanthanides' contraction.", "Its values with spin–orbit coupling are our DFT code's without it, plus the changes that VASP finds in r²SCAN, since our DFT code can't add it with our PAW files that hold 4f electrons in the core."], "values": {"formation_energy_eV_per_atom": -2.102, "energy_above_hull_meV_per_atom": 0, "band_gap_eV": 0.0, "states_at_fermi_level_per_eV_per_atom": 0.23, "unenhanced_sommerfeld_coefficient_mJ_per_K2_per_mol_of_atoms": 0.55, "density_g_per_cm3": 8.32, "volume_Å3_per_atom": 16.81, "magnetic_order_without_4f_moments": "none", "formation_energy_with_spin_orbit_eV_per_atom": -2.097, "band_gap_with_spin_orbit_eV": 0.0, "states_at_fermi_level_with_spin_orbit_per_eV_per_atom": 0.2, "dimensions_of_bonding": 3, "is_polar": false, "nearest_neighbours_Å": {"Nd–O": 2.33, "Os–P": 2.33, "Ru–P": 2.33}, "neighbours": {"Nd": "4 O at 2.33 Å and 4 P at 3.37 Å", "Ru": "4 P at 2.33 Å and 4 Os at 2.85 Å [RuP₄ tetrahedron, angles 105 to 120°]", "Os": "4 P at 2.33 Å and 4 Ru at 2.85 Å [OsP₄ tetrahedron, angles 105 to 120°]", "P": "2 Ru at 2.33 Å, 2 Os at 2.33 Å and 4 Nd at 3.37 Å", "O1": "4 Nd at 2.33 Å", "O2": "4 Nd at 2.33 Å"}, "shortest_distances_of_other_pairs_Å": {"Nd–Ru": 3.58, "Nd–Os": 3.58, "Nd–Nd": 3.7}, "lowest_mixture_of_other_formulas": [{"formula": "NdOsPO", "space_group": "P4/nmm", "share_of_atoms": 0.5, "formation_energy_eV_per_atom": -2.013, "structure_is_by_analogy": true}, {"formula": "NdRuPO", "space_group": "P4/nmm", "share_of_atoms": 0.5, "formation_energy_eV_per_atom": -2.183, "structure_is_by_analogy": true}], "energy_above_that_mixture_meV_per_atom": -4}, "structure": {"cell": {"a": 4.028, "c": 8.291}, "sites": [["Nd", "2g", 0, 0.5, 0.3577], ["Ru", "1a", 0, 0, 0], ["Os", "1b", 0.5, 0.5, 0], ["P", "2g", 0, 0.5, 0.8588], ["O", "1c", 0.5, 0.5, 0.5], ["O", "1d", 0, 0, 0.5]], "relaxed_in": "r²SCAN", "before_relaxation": {"source": "a calculated one from the Open Quantum Materials Database", "space_group": "P-4m2", "cell": {"a": 4.035, "c": 8.257}, "sites": [["Nd", "2g", 0, 0.5, 0.3572], ["Ru", "1a", 0, 0, 0], ["Os", "1b", 0.5, 0.5, 0], ["P", "2g", 0, 0.5, 0.8551], ["O", "1c", 0.5, 0.5, 0.5], ["O", "1d", 0, 0, 0.5]]}}, "notes_on_the_results": {"notes": ["Through its 4 P and 4 O, Nd shares faces with 4 Nd, edges with 4 Nd, 2 Ru and 2 Os, and corners with 4 Nd, 4 Ru and 4 Os. Through its 4 P, Ru shares edges with 4 Nd and 4 Os, and corners with 8 Nd and 4 Ru (Ru–P–Ru 120°). Through its 4 P, Os shares edges with 4 Nd and 4 Ru, and corners with 8 Nd and 4 Os (Os–P–Os 120°).", "The formation energy is relative to double hcp Nd, hcp Ru, hcp Os, black P (measured enthalpies usually start from red P or else from white P, which lies higher) and O₂ molecules.", "No lower state came from starting with parallel or opposed spins.", "Its electrons could fill whole bands, but these overlap the next by at least 1.06 eV."]}, "run_times": {"relaxation_and_ground_state": ["The learned potential PET-OMat, first guess at the structure, which DFT may not use (8 atoms): 6 s on 4 vCPUs (AMD EPYC).", "Our DFT code, r²SCAN single point, 11 runs: from 12 s (8 atoms, 216 k-points, light settings) to 70 s (16 atoms, 144 k-points, spin-polarised, light settings) on 4 vCPUs (Intel Xeon), summing to 5.9 min.", "Our DFT code, r²SCAN single point (16 atoms, 144 k-points, spin-polarised, light settings): 25 s on 16 vCPUs (Intel Xeon).", "Our DFT code, r²SCAN relaxation (8 atoms, 294 k-points, 6 steps): 27 s on 4 vCPUs (Intel Xeon).", "Our DFT code, r²SCAN relaxation (8 atoms, 648 k-points, 6 steps): 16 s on 16 vCPUs (Intel Xeon).", "Our DFT code, r²SCAN single point with band energies (8 atoms, 384 k-points, bands at 160 k-points): 33 s on 4 vCPUs (Intel Xeon)."]}}